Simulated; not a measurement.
{"formula": "SrZn2In5", "space_group": "Immm", "property": "Bader charges", "method": {"name": "r²SCAN, with Bader's analysis of the density", "program": "our DFT code", "known_error": "In our tests on over 100 crystals, our DFT code's and VASP's mean charges of an element differed by 0.01 e in the median, and by about 0.3 e at most, in perchlorates, where our DFT code's match a calculation with all the electrons."}, "notes": ["Sites are numbered by element in the order of the structure's list, and are given only where an element's atoms differ by 0.05 e or more.", "A Bader charge is not an oxidation state: in a salt it's usually smaller, and in an alloy it also counts how the atoms share the space.", "Our own script averages the atoms' charges, and gives any maximum of the density on a bond between two like atoms of a non-metal or metalloid to those atoms.", "Electrons between the atoms, as in an electride, count as an atom's unless the density has a maximum there."], "values": {"mean_charges_e": {"Sr": 1.41, "Zn": -0.29, "In": -0.17}, "charges_of_unlike_sites_e": {"In1": -0.21, "In2": -0.16}, "mean_basin_volumes_Å3": {"Sr": 22.5, "Zn": 20.7, "In": 27.2}}, "structure": {"cell": {"a": 4.646, "b": 7.869, "c": 10.917}, "sites": [["Sr", "2a", 0, 0, 0], ["Zn", "4j", 0.5, 0, 0.2483], ["In", "2d", 0.5, 0, 0.5], ["In", "8l", 0, 0.193, 0.3555]], "relaxed_in": "r²SCAN", "starting_structure": "a calculated one from the Alexandria database"}, "ground_state": {"method": "r²SCAN", "program": "our DFT code", "energy_above_hull_meV_per_atom": 76, "magnetic_order": "none"}, "run_times": {"this_property": ["Our DFT code, r²SCAN single point with Bader charges (8 atoms, 540 k-points): 19 s on 4 vCPUs (AMD EPYC)."]}}